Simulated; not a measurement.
{"formula": "Na3LiP2O7", "space_group": "C222_1", "property": "phonon spectrum", "method": {"name": "harmonic phonons by finite displacements in r²SCAN", "program": "The DFT code for the forces and phonopy 4.13 for the interpolation, with our own scripts for the force constants and sums", "known_error": "In our tests of r²SCAN on insulators without moments, the highest optical frequency at Γ, without any longitudinal shift, was typically 1.3% from the measured one (91 crystals) and the entropy at 298 K 1.2% (62), with nine in ten within about 6 and 4%, but one soft polar mode was 30% too low."}, "notes": ["The force constants are from frozen waves at 6 distinct wavevectors, on a superlattice that is at least 10 Å across.", "The LO–TO splitting is from Born charges and ε∞ found by perturbation theory with r²SCAN.", "The optical frequencies at Γ are without the shift of the longitudinal modes.", "The sums over the modes are given whether or not the crystal survives to each temperature, and leave out anharmonicity and thermal expansion.", "An instability between the calculated wavevectors could be missed, as could a weak one to a uniform strain.", "The Debye temperature is that of a Debye spectrum with the same mean frequency, and can lie far from the usual one, which rests on the sound waves.", "The dispersion's lines are in the reciprocal axes of the conventional cell, and run from Γ up to the wave that doubles the primitive cell. A point with * is interpolated, which is least sure for the lowest branches, and can make a real mode imaginary. At ζ = 0 the longitudinal modes have their shift for that direction.", "Wavevectors q are in the reciprocal axes of the conventional cell. After ≡ comes the shortest equivalent one.", "The remaining notes are on the crystal's structure and ground state.", "The gap in r²SCAN is typically 20 to 30% too narrow, by our tests."], "structure": {"cell": {"a": 5.485, "b": 9.108, "c": 12.2}, "sites": [["Na", "4a", 0.1544, 0, 0], ["Na", "8c", 0.1271, 0.3268, 0.8802], ["Li", "4b", 0, 0.0399, 0.25], ["P", "8c", 0.1419, 0.3326, 0.1481], ["O", "4b", 0, 0.4097, 0.25], ["O", "8c", 0.0429, 0.3254, 0.4442], ["O", "8c", 0.147, 0.0621, 0.6276], ["O", "8c", 0.227, 0.1821, 0.1871]], "relaxed_in": "r²SCAN", "starting_structure": "a calculated one from the Materials Project"}, "values": {"has_imaginary_modes": false, "highest_frequency_cm-1": 1199, "optical_frequencies_at_gamma_cm-1": [58, 70, 80, 81, 96, 120, 126, 127, 131, 143, 144, 148, 152, 156, 158, 161, 171, 182, 183, 192, 195, 197, 200, 206, 208, 209, 210, 212, 221, 235, 243, 251, 258, 345, 348, 355, 362, 362, 376, 385, 388, 431, 437, 442, 447, 470, 471, 488, 490, 529, 535, 537, 541, 558, 558, 567, 616, 618, 619, 732, 736, 899, 953, 984, 987, 1013, 1014, 1098, 1105, 1107, 1112, 1122, 1138, 1150, 1155], "highest_longitudinal_frequency_at_gamma_cm-1": 1199, "frequencies_at_zone_boundary_cm-1": {"q = (0, 0, 1/2)": [38, 38, 50, 50, 81, 81, 89, 89, 107, 107, 132, 132, 142, 142, 151, 151, 159, 159, 165, 165, 183, 183, 187, 187, 207, 207, 207, 207, 214, 214, 230, 230, 244, 244, 254, 254, 346, 346, 359, 359, 370, 370, 386, 386, 434, 434, 446, 446, 471, 471, 489, 489, 531, 531, 539, 539, 558, 558, 616, 616, 622, 622, 734, 734, 953, 953, 987, 987, 1014, 1014, 1103, 1103, 1111, 1111, 1142, 1142, 1163, 1163], "q = (1, 0, 0) ≡ (0, 1, 0)": [41, 53, 63, 82, 87, 102, 108, 111, 116, 128, 128, 130, 134, 145, 159, 159, 165, 171, 176, 179, 179, 181, 184, 185, 190, 196, 205, 206, 215, 217, 229, 240, 242, 245, 283, 287, 318, 325, 353, 355, 369, 379, 382, 385, 430, 437, 453, 458, 461, 465, 471, 486, 539, 546, 559, 560, 561, 562, 584, 585, 605, 611, 732, 738, 901, 910, 984, 984, 1022, 1022, 1106, 1121, 1126, 1134, 1134, 1138, 1164, 1184], "q = (1, 0, 1/2) ≡ (0, 1, 1/2)": [57, 57, 66, 66, 102, 102, 112, 112, 120, 120, 126, 126, 136, 136, 157, 157, 171, 171, 174, 174, 179, 179, 184, 184, 193, 193, 207, 207, 223, 223, 230, 230, 243, 243, 284, 284, 322, 322, 354, 354, 373, 373, 384, 384, 434, 434, 455, 455, 467, 467, 473, 473, 548, 548, 557, 557, 562, 562, 584, 584, 609, 609, 734, 734, 906, 906, 984, 984, 1022, 1022, 1112, 1112, 1129, 1129, 1137, 1137, 1176, 1176], "q = (1/2, 1/2, 0)": [57, 61, 73, 90, 93, 97, 110, 111, 112, 117, 125, 129, 134, 139, 144, 147, 154, 162, 167, 170, 178, 187, 189, 194, 199, 201, 205, 206, 209, 217, 230, 234, 239, 242, 268, 268, 331, 335, 356, 359, 371, 374, 378, 382, 434, 438, 441, 442, 466, 470, 506, 506, 526, 529, 535, 541, 554, 561, 591, 593, 618, 623, 734, 735, 906, 917, 984, 985, 1020, 1021, 1108, 1109, 1125, 1128, 1132, 1152, 1158, 1179], "q = (1/2, 1/2, 1/2)": [61, 61, 78, 78, 93, 93, 111, 111, 117, 117, 129, 129, 138, 138, 146, 146, 157, 157, 169, 169, 174, 174, 189, 189, 202, 202, 207, 207, 222, 222, 229, 229, 239, 239, 268, 268, 333, 333, 357, 357, 373, 373, 381, 381, 436, 436, 441, 441, 468, 468, 506, 506, 527, 527, 537, 537, 558, 558, 592, 592, 621, 621, 735, 735, 911, 911, 984, 984, 1021, 1021, 1108, 1108, 1126, 1126, 1139, 1139, 1172, 1172]}, "dispersion_cm-1": {"(ζ, 0, 0)": {"ζ = 0": [0, 0, 0, 58, 70, 81, 81, 96, 120, 126, 127, 131, 143, 144, 152, 154, 156, 158, 161, 171, 182, 183, 192, 195, 197, 200, 206, 209, 210, 212, 215, 221, 235, 251, 258, 279, 345, 348, 358, 362, 362, 376, 385, 387, 431, 437, 442, 447, 470, 486, 488, 490, 529, 537, 539, 541, 558, 567, 587, 616, 617, 623, 732, 736, 899, 975, 984, 994, 1013, 1014, 1098, 1105, 1112, 1122, 1123, 1138, 1155, 1199], "ζ = 1/2*": [60, 68, 73, 84, 86, 97, 100, 118, 120, 123, 130, 134, 135, 139, 145, 149, 154, 157, 160, 167, 176, 181, 186, 194, 201, 202, 207, 208, 211, 220, 229, 231, 234, 241, 265, 268, 336, 338, 352, 355, 367, 368, 385, 391, 433, 439, 440, 444, 471, 473, 504, 510, 516, 523, 534, 545, 556, 560, 588, 594, 618, 624, 733, 738, 906, 920, 983, 985, 1020, 1020, 1108, 1114, 1123, 1131, 1133, 1151, 1152, 1178], "ζ = 1": [41, 53, 63, 82, 87, 102, 108, 111, 116, 128, 128, 130, 134, 145, 159, 159, 165, 171, 176, 179, 179, 181, 184, 185, 190, 196, 205, 206, 215, 217, 229, 240, 242, 245, 283, 287, 318, 325, 353, 355, 369, 379, 382, 385, 430, 437, 453, 458, 461, 465, 471, 486, 539, 546, 559, 560, 561, 562, 584, 585, 605, 611, 732, 738, 901, 910, 984, 984, 1022, 1022, 1106, 1121, 1126, 1134, 1134, 1138, 1164, 1184]}, "(0, ζ, 0)": {"ζ = 0": [0, 0, 0, 58, 70, 80, 81, 111, 120, 126, 127, 131, 144, 144, 148, 152, 156, 158, 170, 182, 183, 190, 192, 197, 200, 205, 208, 209, 210, 212, 214, 224, 235, 243, 251, 258, 345, 348, 355, 362, 362, 377, 385, 388, 437, 442, 447, 466, 470, 471, 488, 506, 529, 535, 539, 541, 558, 558, 567, 616, 618, 619, 732, 748, 899, 953, 984, 987, 1013, 1018, 1098, 1107, 1112, 1122, 1138, 1149, 1150, 1187], "ζ = 1/2*": [23, 48, 61, 81, 84, 100, 106, 110, 116, 125, 127, 129, 137, 142, 146, 153, 157, 163, 172, 177, 178, 184, 186, 189, 196, 199, 203, 211, 214, 216, 224, 236, 238, 243, 265, 269, 329, 331, 360, 367, 372, 375, 376, 384, 438, 443, 449, 460, 463, 471, 485, 487, 533, 542, 548, 556, 558, 565, 572, 603, 610, 615, 730, 742, 899, 928, 984, 985, 1019, 1020, 1102, 1113, 1125, 1129, 1133, 1144, 1156, 1186], "ζ = 1": [41, 53, 63, 82, 87, 102, 108, 111, 116, 128, 128, 130, 134, 145, 159, 159, 165, 171, 176, 179, 179, 181, 184, 185, 190, 196, 205, 206, 215, 217, 229, 240, 242, 245, 283, 287, 318, 325, 353, 355, 369, 379, 382, 385, 430, 437, 453, 458, 461, 465, 471, 486, 539, 546, 559, 560, 561, 562, 584, 585, 605, 611, 732, 738, 901, 910, 984, 984, 1022, 1022, 1106, 1121, 1126, 1134, 1134, 1138, 1164, 1184]}, "(0, 0, ζ)": {"ζ = 0": [0, 0, 0, 70, 70, 80, 83, 96, 123, 126, 127, 131, 143, 144, 148, 154, 156, 160, 161, 171, 182, 183, 192, 195, 197, 201, 206, 208, 209, 212, 221, 234, 243, 251, 252, 258, 345, 348, 355, 362, 363, 376, 385, 387, 431, 437, 442, 449, 471, 472, 488, 490, 529, 535, 537, 541, 558, 558, 616, 617, 619, 623, 732, 736, 953, 953, 987, 987, 1013, 1014, 1101, 1105, 1107, 1112, 1138, 1150, 1155, 1167], "ζ = 1/4*": [18, 26, 42, 56, 71, 82, 88, 94, 114, 121, 128, 135, 136, 143, 151, 152, 156, 161, 163, 168, 183, 183, 188, 191, 201, 205, 207, 210, 212, 212, 224, 233, 243, 248, 252, 257, 345, 347, 356, 362, 365, 375, 385, 387, 432, 436, 443, 448, 471, 472, 488, 489, 529, 533, 538, 540, 558, 558, 616, 617, 620, 623, 733, 735, 953, 953, 987, 987, 1013, 1014, 1102, 1104, 1109, 1112, 1139, 1146, 1158, 1166], "ζ = 1/2": [38, 38, 50, 50, 81, 81, 89, 89, 107, 107, 132, 132, 142, 142, 151, 151, 159, 159, 165, 165, 183, 183, 187, 187, 207, 207, 207, 207, 214, 214, 230, 230, 244, 244, 254, 254, 346, 346, 359, 359, 370, 370, 386, 386, 434, 434, 446, 446, 471, 471, 489, 489, 531, 531, 539, 539, 558, 558, 616, 616, 622, 622, 734, 734, 953, 953, 987, 987, 1014, 1014, 1103, 1103, 1111, 1111, 1142, 1142, 1163, 1163]}}, "density_of_states": {"bin_width_cm-1": 100, "percent_of_modes": [8, 24, 14, 10, 9, 11, 3, 3, 0, 5, 3, 10]}, "mean_frequency_cm-1": 442, "mean_frequency_by_element_cm-1": {"Na": 178, "Li": 436, "P": 638, "O": 501}, "debye_temperature_of_the_mean_frequency_K": 849, "widest_gap_cm-1": 151, "branch_groups": [{"branches": 36, "range_cm-1": [0, 287], "kinetic_energy_percent": {"Na": 49, "O": 40}}, {"branches": 8, "range_cm-1": [318, 391], "kinetic_energy_percent": {"O": 69, "Li": 20}}, {"branches": 18, "range_cm-1": [430, 624], "kinetic_energy_percent": {"O": 63, "Li": 22, "P": 14}}, {"branches": 2, "range_cm-1": [730, 748], "kinetic_energy_percent": {"O": 54, "P": 45}}, {"branches": 2, "range_cm-1": [899, 975], "kinetic_energy_percent": {"O": 78, "P": 22}}, {"branches": 2, "range_cm-1": [983, 994], "kinetic_energy_percent": {"O": 99}}, {"branches": 2, "range_cm-1": [1013, 1022], "kinetic_energy_percent": {"O": 80, "P": 20}}, {"branches": 8, "range_cm-1": [1098, 1199], "kinetic_energy_percent": {"O": 55, "P": 45}}], "zero_point_energy_meV_per_atom": 82.3, "vibrational_free_energy_meV_per_atom": {"50 K": 82, "100 K": 80, "200 K": 71, "298 K": 54, "600 K": -29, "1000 K": -192}, "vibrational_entropy_J_per_K_mol_atoms": {"50 K": 1.5, "100 K": 5.3, "200 K": 12.9, "298 K": 19.1, "600 K": 33.0, "1000 K": 44.7}, "isochoric_heat_capacity_J_per_K_mol_atoms": {"50 K": 3.2, "100 K": 8.0, "200 K": 13.9, "298 K": 17.3, "600 K": 22.0, "1000 K": 23.7}, "isochoric_specific_heat_at_298_K_J_per_g_K": 0.902, "mean_on_site_force_constant_N_per_m": {"Na": 50, "Li": 83, "P": 1036, "O": 348}, "rms_displacement_along_one_axis_at_298_K_Å": {"Na": 0.141, "Li": 0.116, "P": 0.087, "O": 0.118}, "rms_displacement_along_one_axis_at_0_K_Å": {"Na": 0.071, "Li": 0.081, "P": 0.044, "O": 0.064}, "rms_displacement_by_axis_at_298_K_Å": {"Na": {"a": 0.113, "b": 0.165, "c": 0.14}, "Li": {"a": 0.125, "b": 0.109, "c": 0.112}, "P": {"a": 0.088, "b": 0.089, "c": 0.083}, "O": {"a": 0.118, "b": 0.121, "c": 0.115}}}, "ground_state": {"method": "r²SCAN", "program": "dft", "energy_above_hull_meV_per_atom": 0, "magnetic_order": "none"}, "notes_on_the_results": {"notes": ["The zone's boundary is listed only where a wave doubles the cell. The softest mode there has 44% of its kinetic energy on O, 30% on Na and 23% on P, and moves the atoms mostly along b."]}, "run_times": {"this_property": ["r²SCAN single point (26 atoms, 64 k-points): 20 s on 4 vCPUs (AMD EPYC).", "r²SCAN single point, 181 runs: from 6 s (26 atoms, 64 k-points) to 34 s (52 atoms, 32 k-points) on 16 vCPUs, summing to 59 min.", "r²SCAN DFPT permittivity and Born charges with their ground state (26 atoms, 30 k-points, further k-points of its own for the field's response): 17 s on 16 vCPUs (AMD EPYC).", "phonopy, phonon spectrum and thermal properties from given force constants (26 atoms): 6 s on 4 vCPUs (AMD EPYC).", "phonopy, phonon density of states from given force constants (26 atoms): 3 s on 4 vCPUs (AMD EPYC).", "phonopy, phonon dispersion from given force constants (26 atoms): 2 s on 4 vCPUs (AMD EPYC).", "Together these used 16 vCPU-hours."]}}